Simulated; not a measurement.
{"formula": "Mg2Mo3O8", "space_group": "P6_3mc", "property": "point defect", "of": {"defect": "Re on Mo's site"}, "method": {"name": "r²SCAN supercell at one k-point, searched from several starting structures in PBEsol, relaxed in VASP, given its energies by single points in our DFT code, corrected for its size, and set against HSE06's band edges", "program": "VASP 6.6.1 for the supercells' structures, with our DFT code for their energies, our DFT code for the band edges and the permittivity, and pydefect 0.10.1 for the correction", "known_error": "Twenty donors' levels were 0.15 eV from measured ones on average, but the seven deeper than 0.1 eV were 0.4 off and the worst 1.4; formation energies were 0.5 eV off for Schottky and Frenkel pairs, nearly all in halides, and a like calculation of neutral oxygen vacancies was 0.8 eV off. All those tests but the oxygen vacancies' had VASP's energies for the supercells, and not our DFT code's. The cells weren't relaxed again in our DFT code, which would usually change the energies only slightly. A capture's relaxation and emission peak are more sensitive to that."}, "notes": ["Charges from +3 to −1 were calculated, in a supercell of 78 atoms whose images lie 9.9 Å apart. There, at one mean-value k-point, away from Γ, VASP relaxed 15 defect structures with PBEsol, and then, with r²SCAN, the best at each charge that the defect held. A relaxation stops, often at its first step in the second functional, once it is predicted to gain under 4 meV more in the first or 8 meV in the second, and that gain is counted. One that runs out of steps may have up to 50 meV left. The size correction (after Kumagai and Oba) uses a static permittivity of 6.8 to 13.8 by axis.", "Only the nearest neighbours are listed, so longer bonds may be left out. In such a compound of Mo, HSE06's gap may be too wide as well as too narrow, and the levels' depths err with it. The edges' error also passes into the formation energies of charged states, and of those with a shallow or localised carrier.", "The remaining notes are on the crystal's structure and ground state.", "The gap in r²SCAN is typically 20 to 30% too narrow, by our tests."], "caution": "Some of these results are doubtful; see the notes after them.", "values": {"host_band_gap_eV": 2.98, "stable_charges": [1, 0], "further_charges_may_be_stable": true, "transition_levels": [{"charges": "+1/0", "above_valence_band_eV": 1.69, "below_conduction_band_eV": 1.29}], "formation_energy_with_fermi_level_at_valence_band_top_eV": {"+1": -1.55, "0": 0.14}, "formation_energy_with_fermi_level_in_mid_gap_eV": -0.06, "growth_for_these_energies": {"favours_the_defect": "most", "chemical_potentials_from_elements_at_0_K_eV": {"Re": 0.0, "Mo": -1.64}, "in_equilibrium_with": ["solid MgO from the Materials Project", "solid ReO₂ from the Materials Project"]}, "unpaired_electrons": {"+1": 0, "0": 1}, "capture_of_a_carrier": {"charge_before": 0, "captures": "hole", "zero_phonon_line_eV": 1.69, "relaxation_energy_eV": 0.49, "mean_phonon_energy_meV": 72, "huang_rhys_factor": null, "classical_barrier_to_nonradiative_capture_eV": null, "emission_peak_if_radiative_eV": 1.2, "emission_width_at_300_K_eV": 0.47}}, "structure": {"cell": {"a": 5.754, "c": 9.923}, "sites": [["Mg", "2b", "1/3", "2/3", 0], ["Mg", "2b", "1/3", "2/3", 0.4355], ["Mo", "6c", 0.1455, 0.8545, 0.6968], ["O", "2a", 0, 0, 0.0543], ["O", "2b", "1/3", "2/3", 0.8024], ["O", "6c", 0.1674, 0.8326, 0.3138], ["O", "6c", 0.4875, 0.5125, 0.5806]], "relaxed_in": "r²SCAN", "starting_structure": "a measured one from the Crystallography Open Database"}, "ground_state": {"method": "r²SCAN", "program": "our DFT code", "energy_above_hull_meV_per_atom": 0, "magnetic_order": "none"}, "notes_on_the_results": {"notes": ["Aligned by the mean electrostatic potential, HSE06's valence-band top lies 0.58 eV below r²SCAN's, and its conduction-band bottom 0.41 eV above r²SCAN's, whose gap is 1.99 eV with the supercell's settings. Unless it is said below, a deep level stays put while those edges move, so its depth changes by that edge's shift.", "The formation energies and levels are from single points in our DFT code with r²SCAN, at the same k-point, on the structures that VASP relaxed: the perfect cell's and the defect's at charges of +3, +1, 0 and −1. The elements' energies are our DFT code's too, as the chemical potentials are. The structures, the spins, the orbitals that decide which states count and the relaxation that follows a capture are VASP's. So are r²SCAN's own gap and band edges above, and the energy by which the perfect crystal traps a carrier, which therefore compares only roughly with the energies here.", "At a charge of +3, it has 6 O at 1.95 to 2.10 Å, where Mo had 6 O at 1.95 to 2.15 Å. At a charge of +1, it has 6 O at 1.95 to 2.10 Å, where Mo had 6 O at 1.95 to 2.15 Å. At a charge of 0, with one unpaired electron and 73% of the atoms' spin on one Re, it has 6 O at 2.01 to 2.10 Å, where Mo had 6 O at 1.95 to 2.15 Å. At a charge of −1, it has 6 O at 2.01 to 2.12 Å, where Mo had 6 O at 1.95 to 2.15 Å.", "At a charge of 0 the defect can capture a hole from the valence-band top, which frees 1.69 eV. The atoms then move, by 0.9 amu^½ Å in mass-weighted distance, and give 0.49 eV to phonons, so the emission peaks at 1.20 eV. Of that relaxation, 0.20 eV is the correction for the cell's size, mostly for the ions' polarisation beyond it. The motion and its forces are only those within the cell. By the forces that set off that motion, the phonons' mean energy is 72 meV. That makes the band 0.44 eV wide at half its height in the cold, and 0.47 eV at 300 K. The classical barrier to capture and the Huang–Rhys factor are too sensitive to the small forces that were left on the initial structure to be given. Any error in HSE06's gap passes into these energies. Stiff modes rule the phonons' mean energy, so a Huang–Rhys factor made from it would be a lower bound. The hole is taken from its band's edge, though by this method it first traps itself in this crystal, by 0.61 eV, which would lower the zero-phonon line by as much. In our tests in GaN, this method's emission peaks were 0.15 to 0.9 eV too low.", "Where Re has a partly filled d or f shell, its levels are less sure, since r²SCAN misplaces such a shell. Not every starting structure settled in the search for a distortion that traps an electron at a charge of +3, so a lower state at a charge of +2 may have been missed.", "These further numbers aren't settled. At a charge of +2 the search for a trapped electron found one that is bound, but its level reached the gap's other edge, where this method can't follow it. With a calculated band mass of 4.6 free-electron masses, a hydrogen-like model would bind the electron at a charge of +2 by roughly 4.8 eV, though it doesn't hold for so tight an orbit.", "At a charge of +3, but for the move of the valence-band top to HSE06's, holes are bound hardly more deeply than in the perfect crystal, if at all, and may lie on the host. So that charge isn't counted. At a charge of −1, but for the move of the conduction-band bottom to HSE06's, electrons are bound hardly more deeply than in the perfect crystal, if at all, and may lie on the host. So that charge isn't counted. Whether a charge more positive than +1 is stable isn't known, since that turns on an energy that this method can't give. Whether a charge more negative than 0 is stable isn't known, since that turns on an energy that this method can't give.", "O₂ is taken as no richer than at 1000 K and 1 bar, and all else is at 0 K. With the Fermi level near enough to the valence-band top its energy is below zero, so it would form until it had pushed the Fermi level back.", "At one or more charges, the potentials at the distant atoms, on which the correction for the supercell's size is aligned, disagree among themselves. So that correction is unusually uncertain there, and the values that it's likeliest to spoil aren't given."]}, "run_times": {"this_property": ["Our DFT code, r²SCAN single point, 6 runs: from 14 s (26 atoms, 48 k-points) to 1.9 min (78 atoms, 1 k-point, spin-polarised) on 4 vCPUs (Intel Xeon), summing to 6.7 min.", "Our DFT code, HSE06 single point with band energies (26 atoms, 48 k-points, bands at 1 k-point): 59 s on 16 vCPUs (AMD EPYC).", "Our DFT code, r²SCAN single point with band energies (26 atoms, 75 k-points, bands at 4 k-points): 21 s on 4 vCPUs (Intel Xeon).", "Our DFT code, r²SCAN DFPT Γ-point phonons, permittivity and Born charges with their ground state (26 atoms, 75 k-points, further k-points of its own for the field's response): 3.0 min on 16 vCPUs (Intel Xeon).", "pydefect, finite-size charge corrections, 21 runs: 2 to 4 s each on 4 vCPUs (AMD EPYC), summing to 61 s.", "Its runs, timed or not, include those on the perfect crystal, and any on an element, but not those behind its hull of competing phases."]}}